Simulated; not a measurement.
{"formula": "CHN5O2", "space_group": "P2_1", "property": "orbital make-up of the electronic states", "method": {"name": "r²SCAN+rVV10, with Löwdin's projections of the states", "program": "our DFT code", "known_error": "In our tests on 61 crystals, our DFT code and VASP agreed within 0.05 eV on a centre and 1 point on a share nine times in ten, but another choice of orbitals often changes a share by 10 to 60% of itself, and typically moves a centre by 0.1 eV, or by 0.3 for an early metal's d and 0.7 for a metal's p."}, "notes": ["Our DFT code projects the states on free atoms' orbitals, made orthogonal by Löwdin's method, and our own script averages over energy, so counts and shares are approximate.", "A shell's centre is the mean energy of the middle 80% of its filled states, over all its element's atoms, and its marks are the means around their 10% and 90% points. Its count includes its share of the bonds, so a formally empty shell has one too.", "Energies are from the valence-band top, and states are counted down to −12 eV. A shell may have gaps between its marks, so its centre is a mean and needn't be a level. Weight in a distant band can pull a mark far out, and the centre too.", "The shares of the highest filled and the lowest empty state are means over any states that are degenerate with them. Those within 0.3 eV can differ, since a flatter band nearby can outweigh that state.", "The rest of the states lies in shells that aren't named, such as most elements' outer s, or in no orbital, as between the atoms.", "The remaining notes are on the crystal's structure and ground state.", "In a crystal of molecules, the gap in r²SCAN+rVV10 was typically 35 to 45% narrower than by G₀W₀ in our tests."], "caution": "Some of these results are doubtful; see the notes after them.", "structure": {"cell": {"a": 5.216, "b": 9.343, "c": 8.181, "beta": 106.14}, "sites": [["C", "2a", 0.1825, 0, 0.3515], ["C", "2a", 0.2935, 0.8146, 0.9143], ["H", "2a", 0.1659, 0.518, 0.2117], ["H", "2a", 0.4867, 0.271, 0.4945], ["O", "2a", 0.0324, 0.2871, 0.6849], ["O", "2a", 0.2413, 0.4726, 0.8195], ["O", "2a", 0.3552, 0.1617, 0.0166], ["O", "2a", 0.3849, 0.6735, 0.1498], ["N", "2a", -0.0036, 0.9523, 0.8087], ["N", "2a", 0.0477, 0.4132, 0.7246], ["N", "2a", 0.0801, 0.8725, 0.9445], ["N", "2a", 0.1453, 0.9465, 0.7018], ["N", "2a", 0.1747, 0.141, 0.3605], ["N", "2a", 0.3391, 0.8575, 0.7689], ["N", "2a", 0.4188, 0.944, 0.434], ["N", "2a", 0.4181, 0.1677, 0.4538], ["N", "2a", 0.431, 0.5534, 0.5007], ["N", "2a", 0.4545, 0.709, 0.0242]], "relaxed_in": "r²SCAN+rVV10", "starting_structure": "a measured one from the Crystallography Open Database"}, "values": {"filled_shells": {"C 2p": {"electrons_per_atom": 2.1, "centre_eV": -4.78, "lower_mark_eV": -10.9, "upper_mark_eV": -0.5}, "H 1s": {"electrons_per_atom": 0.5, "centre_eV": -8.01, "lower_mark_eV": -11.0, "upper_mark_eV": -4.3}, "O 2p": {"electrons_per_atom": 4.3, "centre_eV": -2.37, "lower_mark_eV": -7.3, "upper_mark_eV": -0.1}, "N 2p": {"electrons_per_atom": 2.9, "centre_eV": -4.2, "lower_mark_eV": -9.3, "upper_mark_eV": -0.7}}, "shares_within_0.3_eV_of_the_valence_band_top_percent": {"O 2p": 67, "N 2p": 22, "C 2p": 4, "the rest": 6}, "shares_within_0.3_eV_of_the_conduction_band_bottom_percent": {"O 2p": 48, "N 2p": 47, "C 2p": 3, "the rest": 3}, "shares_of_the_highest_filled_state_percent": {"O 2p": 70, "N 2p": 21, "C 2p": 4, "the rest": 5}, "shares_of_the_lowest_empty_state_percent": {"N 2p": 47, "O 2p": 46, "C 2p": 3, "H 1s": 1, "the rest": 3}}, "ground_state": {"method": "r²SCAN+rVV10", "program": "our DFT code", "energy_above_hull_meV_per_atom": 677, "magnetic_order": "none"}, "notes_on_the_results": {"notes": ["What a shell has below the lowest energy that is counted, as in the 2s bands of N, O and F, is left out, so its count can be short. That limit may run through a band here, so the marks and centres of C 2p and H 1s may depend on it."]}, "run_times": {"this_property": ["Our DFT code, r²SCAN+rVV10 single point with density of states (36 atoms, 60 k-points, 462-point k-mesh for the density of states): 85 s on 16 vCPUs (AMD EPYC)."]}}